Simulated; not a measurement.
{"subject": "Segregation of Ti to the coincidence interface of Rh(111) with N-terminated WC-type TaN(0001)", "series": ["Guests at the coincidence interface of Rh(111) with N-terminated WC-type TaN(0001), in which the guest changes", "Ti at the interfaces of Rh (fcc), in which the other material or the faces that meet changes"], "method": "Plane-wave PAW r²SCAN, at a cutoff of 510 eV, with no spin–orbit coupling, zero-point energy or entropy. The periodic cell has 187 sites and one guest for every 1.00 nm² of the interface, 10.7 Å from its images. Its size is fixed, and its second interface, whose atoms are held, is 12.8 Å away across the Rh. The learned potential PET-MAD proposed forms at the interface from 27 starts. r²SCAN relaxed 7 of those forms, mostly the likeliest to be lowest. The perfect crystal, in a cell of 108 sites, was searched likewise. The starts had the guest both on sites and in holes, and an atom that it replaces goes to the perfect crystal. A guest beside a vacancy wasn't tried, and a large one may lie lower there. Nor was it tried on the sites of the TaN or inside that, where it may lie lower. Relaxations ran to 0.015 eV/Å, looser than the program's default, on 4 k-points with a Gaussian smearing of 0.25 eV. Each energy is a single point on 25 k-points, at a smearing of 0.15 eV, with a search for lower electronic states, extrapolated to no smearing. In those the program solves a few k-points and interpolates to the rest, which isn't its default, and the search's trials take a coarser mesh. The other cells' meshes are about as dense. The other methods are such single points on r²SCAN's lowest structures, scaled to their own volume of Rh: PBEsol (480 eV, lengths × 0.9943) and RPBE (480 eV, lengths × 1.0142). Neighbours are an element's atoms up to 1.25 times as far as its nearest. A segregation energy is a form's energy less that of the guest's lowest form in the perfect crystal, so a negative one means that the interface binds it. Whether the guest would dissolve or precipitate isn't tested.", "known_errors": "In our tests on 6 cases at interfaces, twice the area moved the lowest segregation energy by 0.04 eV on average (8% of the mean size, and at most 0.11 eV), and the change in the work of separation by 0.07 eV on average (8% of the mean size, and at most 0.18 eV). Harder searches on other potentials found a form over 0.05 eV lower, in the bulk or at the interface, in none of 20 random cases, and on the faces in 4 of 20. None of those tests had a compound wire or SiO2. ", "lab_check": "Too few measurements could be compared to pass or fail our segregation energies at interfaces. Against the only one, a loosely measured enthalpy at Al's interface with Al₂O₃, r²SCAN bound the guest too weakly, by 57% of the measured size.", "clean_interface": {"method": "r²SCAN", "surface_cells_of_wire_and_partner": [16, 13], "angle_between_their_shortest_lattice_vectors_deg": 13.9, "wire_strain_percent": 0, "partner_principal_strains_percent": [1.5, 1.5], "wire_thickness_A": 12.8, "partner_thickness_A": 10.0, "wire_atoms_in_a_full_layer": 16, "wire_atoms_added_at_the_interface": 0, "wires_outer_layers": [{"atoms": 16, "spacing_from_the_partners_first_layer_A": 1.81}], "pairs_across_the_interface": {"Rh-N": {"shortest_A": 1.97, "within_2.56_A": {"pairs_per_nm2": 19.0, "mean_A": 2.11}}, "Rh-Ta": {"shortest_A": 2.96, "within_3.74_A": {"pairs_per_nm2": 33.0, "mean_A": 3.38}}}, "work_of_separation_J_m2": 2.57, "work_of_parting_one_layer_within_the_wire_J_m2": 4.37, "found_by": "learned potentials' searches over translations and the number of the wire's atoms, with the lowest forms relaxed in r²SCAN. The orientation and termination were chosen, and the interface was kept sharp."}, "in_the_perfect_crystal": [{"form": "in place of Rh", "r²SCAN": {"site_without_the_guest": {"neighbours": "12 Rh at a mean 2.69 Å", "Voronoi_volume_A3": 13.7}, "guest_to_neighbours_A": {"Rh": [2.67, 2.68, 2.68, 2.68, 2.68, 2.68, 2.68, 2.68, 2.68, 2.68, 2.68, 2.68]}, "guest_Voronoi_volume_A3": 13.5, "largest_move_of_the_host_A": 0.03, "guest_Bader_charge_e": 1.56}}], "at_the_interface": [{"form": "in place of Rh, 0.4 Å from the plane", "such_places_per_nm2": 3.0, "r²SCAN": {"site_without_the_guest": {"neighbours": "1 N at a mean 2.15 Å and 9 Rh at a mean 2.67 Å", "Voronoi_volume_A3": 13.0}, "guest_off_that_site_A": 0.62, "guest_to_neighbours_A": {"N": [2.02, 2.15, 2.19], "Rh": [2.62, 2.66, 2.68, 2.75, 2.81, 2.85, 3.03, 3.03, 3.1]}, "guest_Voronoi_volume_A3": 12.3, "largest_move_of_the_host_A": 0.25, "guest_Bader_charge_e": 1.71, "segregation_energy_eV": -1.19}}, {"form": "in place of Rh, 0.9 Å from the plane", "such_places_per_nm2": 3.0, "r²SCAN": {"site_without_the_guest": {"neighbours": "2 N at a mean 2.38 Å and 9 Rh at a mean 2.70 Å", "Voronoi_volume_A3": 13.0}, "guest_to_neighbours_A": {"N": [2.11, 2.27, 2.34], "Rh": [2.56, 2.64, 2.67, 2.69, 2.77, 2.8, 2.82, 2.85, 2.86], "Ta": [2.81]}, "guest_Voronoi_volume_A3": 12.2, "largest_move_of_the_host_A": 0.18, "guest_Bader_charge_e": 1.67, "segregation_energy_eV": -0.84}}, {"form": "in place of Rh, 0.8 Å from the plane", "such_places_per_nm2": 3.0, "r²SCAN": {"site_without_the_guest": {"neighbours": "2 N at a mean 2.23 Å, 9 Rh at a mean 2.71 Å and 2 Ta at a mean 3.34 Å", "Voronoi_volume_A3": 12.9}, "guest_to_neighbours_A": {"N": [2.1, 2.11], "Rh": [2.56, 2.59, 2.69, 2.7, 2.73, 2.81, 2.82, 2.82, 2.86]}, "guest_Voronoi_volume_A3": 12.5, "largest_move_of_the_host_A": 0.09, "guest_Bader_charge_e": 1.67, "segregation_energy_eV": -0.84}}, {"form": "in place of Rh, 0.9 Å from the plane", "such_places_per_nm2": 3.0, "r²SCAN": {"site_without_the_guest": {"neighbours": "1 N at a mean 1.98 Å and 9 Rh at a mean 2.68 Å", "Voronoi_volume_A3": 12.9}, "guest_to_neighbours_A": {"N": [1.93], "Rh": [2.59, 2.63, 2.65, 2.69, 2.73, 2.73, 2.74, 2.75, 2.75]}, "guest_Voronoi_volume_A3": 12.6, "largest_move_of_the_host_A": 0.12, "guest_Bader_charge_e": 1.65, "segregation_energy_eV": -0.39}}, {"form": "in place of Rh, 0.9 Å from the plane", "such_places_per_nm2": 3.0, "r²SCAN": {"site_without_the_guest": {"neighbours": "1 N at a mean 1.98 Å and 9 Rh at a mean 2.68 Å", "Voronoi_volume_A3": 12.9}, "guest_to_neighbours_A": {"N": [1.95], "Rh": [2.6, 2.62, 2.64, 2.69, 2.69, 2.69, 2.7, 2.74, 2.78]}, "guest_Voronoi_volume_A3": 12.7, "largest_move_of_the_host_A": 0.1, "guest_Bader_charge_e": 1.64, "segregation_energy_eV": -0.35}}, {"form": "in place of Rh, 1.0 Å from the plane (the tightest site)", "such_places_per_nm2": 1.0, "r²SCAN": {"site_without_the_guest": {"neighbours": "1 N at a mean 1.97 Å and 9 Rh at a mean 2.67 Å", "Voronoi_volume_A3": 12.7}, "guest_to_neighbours_A": {"N": [1.92], "Rh": [2.63, 2.63, 2.63, 2.67, 2.67, 2.67, 2.7, 2.7, 2.7]}, "guest_Voronoi_volume_A3": 12.6, "largest_move_of_the_host_A": 0.03, "guest_Bader_charge_e": 1.64, "segregation_energy_eV": -0.24}}, {"form": "in place of Rh, 3.1 Å from the plane (the roomiest site)", "such_places_per_nm2": 3.0, "r²SCAN": {"site_without_the_guest": {"neighbours": "12 Rh at a mean 2.69 Å", "Voronoi_volume_A3": 13.8}, "guest_to_neighbours_A": {"Rh": [2.61, 2.61, 2.65, 2.65, 2.66, 2.67, 2.68, 2.68, 2.7, 2.73, 2.73, 2.74]}, "guest_Voronoi_volume_A3": 13.5, "largest_move_of_the_host_A": 0.12, "guest_Bader_charge_e": 1.56, "segregation_energy_eV": -0.11}}], "lowest_form": {"segregation_energy_eV": {"r²SCAN": -1.19, "PBEsol": -1.29, "RPBE": -1.09}, "agreement": "The methods agree on the sign. In r²SCAN, PBEsol and RPBE the interface binds the guest. They span 0.20 eV, or 16% of the largest."}, "cohesion": {"method": "The cell is parted between its two materials by 13 Å of vacuum, with a dipole correction, and relaxed. The change in the work of separation is the guest's energy on the faces less that in its lowest form at the interface (Rice and Wang's measure), so a positive one strengthens it and a negative one embrittles it. This is ideal brittle parting, with no plasticity, and it matters only as far as the guest gathers there. r²SCAN relaxed 4 of the potential's forms on the faces. The two materials stay joined at the cell's second interface.", "lab_check": "This sort missed its lab check, of the sign of a guest's effect on adhesion. With the guest in the lowest form that counted on either face, r²SCAN (in some cases r²SCAN+rVV10) had the right sign in 12 of 13 cases where it lowers a measured adhesion, and in 6 of 11 where it raises one (3 of 11 before we found values on oxides' faces unsound, and stopped counting them). With the guest kept on the wire's face those were 9 of 13 and 9 of 11. Most of the measurements are loose, and a bare face can be far more reactive than a real one.", "doubts": ["Some of these results are doubtful; see the notes after them."], "with_the_guest_on_the_face_of_the_wire": {"form": "in place of Rh, 2.1 Å beneath the outermost plane of the face of Rh", "r²SCAN": {"site_without_the_guest": {"neighbours": "12 Rh at a mean 2.68 Å", "Voronoi_volume_A3": 13.6}, "guest_to_neighbours_A": {"Rh": [2.58, 2.59, 2.59, 2.67, 2.67, 2.67, 2.67, 2.67, 2.67, 2.73, 2.73, 2.74]}, "guest_Voronoi_volume_A3": 13.4, "largest_move_of_the_host_A": 0.03, "guest_Bader_charge_e": 1.57, "change_in_work_function_eV": -0.05, "segregation_energy_eV": -0.3}, "change_in_work_of_separation_eV_per_guest": {"r²SCAN": 0.89, "PBEsol": 1.02, "RPBE": 0.82}, "at_this_coverage": {"r²SCAN": {"J_m2": 0.14, "percent_of_the_clean_work": 5.5}}, "agreement": "The methods agree on the sign. In r²SCAN, PBEsol and RPBE it raises the work of this parting, which isn't the easiest. They span 0.20 eV, or 20% of the largest."}, "with_the_guest_on_the_face_of_the_other_material": {"form": "added, 1.1 Å beyond the outermost plane of the face of TaN", "r²SCAN": {"guest_to_neighbours_A": {"N": [1.86, 1.86, 1.86]}, "largest_move_of_the_host_A": 0.19, "guest_Bader_charge_e": 1.83, "change_in_work_function_eV": -1.77, "segregation_energy_eV": -1.43}, "change_in_work_of_separation_eV_per_guest": {"r²SCAN": -0.25, "PBEsol": -0.24, "RPBE": 0.01}, "at_this_coverage": {"r²SCAN": {"J_m2": -0.04, "percent_of_the_clean_work": -1.6}}, "agreement": "In r²SCAN and PBEsol it lowers the work of separation of the interface. In RPBE the value is within 0.05 eV of zero. They span 0.26 eV, or 104% of the largest."}, "notes_on_the_results": {"doubts": ["In r²SCAN, on the faces, the cell without the guest is magnetic, which may be an artefact.", "So its faces are metastable, and the value of a guest that disturbs them is unsure by up to about 0.6 eV."]}}, "structure": {"about": "The lowest form at the interface, relaxed in r²SCAN, in Å, from the guest outwards. The interface is normal to z.", "cell": [[10.749, 0.0, 0.0], [-5.375, 9.309, 0.0], [-5.375, 3.103, 22.718]], "atoms": "Ti 0.00 0.00 0.00; N 0.39 -1.50 1.30; N 1.11 1.30 1.30; N -1.70 0.53 1.27; Rh 1.41 2.14 -0.55; Rh -1.27 2.28 -0.50; Rh -2.63 0.02 -0.55; Rh 1.20 -2.43 -0.42; Rh 2.75 -0.21 -0.53; Rh -1.47 -2.39 -0.51; Ta 1.58 -0.33 2.55; Rh 1.35 0.60 -2.64; Rh -1.29 0.66 -2.66; Ta -1.32 -1.08 2.53; Rh -0.02 -1.67 -2.61; Ta -0.51 1.82 2.51; N 3.21 -0.76 1.36; N -2.55 -2.29 1.30; N -0.91 3.49 1.26; Rh 0.03 2.98 -2.69; Ta 0.77 -3.18 2.52; Rh 2.68 -1.72 -2.65; Rh -2.71 -1.65 -2.67; Ta 2.36 2.53 2.51; N 0.34 -1.51 4.01; Ta -3.35 1.06 2.50; N 1.14 1.36 4.00; N -1.73 0.62 3.99; Rh 0.01 4.52 -0.44; N 2.40 -3.67 1.31; Rh 4.04 2.19 -0.55; Rh -4.02 2.28 -0.53; N -0.44 -4.42 1.39; Rh 4.06 -2.47 -0.44; Rh -2.67 2.99 -2.67; Rh 2.70 2.96 -2.69; N 2.02 4.19 1.36; N -4.65 -0.08 1.38; Rh -4.01 0.68 -2.69; N -3.83 2.72 1.38; Rh 4.04 0.63 -2.69; Rh 1.33 -4.00 -2.64; Rh -1.37 -4.00 -2.68; Rh 0.01 1.40 -4.86; Ta 3.64 -2.47 2.49; Ta -2.13 -3.91 2.50; Rh -1.33 -0.93 -4.85; Rh 1.35 -0.93 -4.85; Ta 4.45 0.38 2.51; Ta -4.20 -1.78 2.50; N 3.23 -0.80 4.00; N -2.56 -2.24 4.00; Rh 2.66 4.52 -0.48; Ta 0.33 4.68 2.48; Ta -2.55 3.96 2.48; Rh -2.74 4.59 -0.42; N -0.91 3.50 3.98; Rh 5.43 -0.06 -0.48; Ta 1.57 -0.31 5.41; Ta -1.32 -1.03 5.41; Ta -0.50 1.84 5.40; Rh -2.68 1.39 -4.88; Rh 2.69 1.40 -4.88; Rh 0.02 -3.26 -4.87; N 2.41 -3.66 3.99; N -4.62 -0.09 3.99; N 1.98 4.22 3.99; N -3.79 2.78 4.00; N 5.30 -2.95 1.25; Rh 5.37 -1.67 -2.64; Rh -1.33 3.73 -4.85; Rh 1.35 3.73 -4.86; Rh 4.03 -4.02 -2.65; Ta 0.75 -3.17 5.41; Rh 4.03 -0.94 -4.85; Rh -4.03 -0.94 -4.85; Rh 2.69 -3.26 -4.84; Rh -2.68 -3.25 -4.86; Ta 2.39 2.56 5.40; Ta -3.39 1.11 5.40; Rh -5.38 2.98 -2.70; Ta -5.44 3.25 2.52; Ta 3.64 -2.46 5.40; N 0.33 -1.49 6.82; Ta -2.14 -3.89 5.40; N 1.14 1.38 6.80; Rh 0.02 -0.17 -7.03; N -1.74 0.65 6.82; Ta -4.21 -1.75 5.40; Rh -5.45 4.55 -0.52; Rh 6.71 -2.38 -0.39; N -6.70 2.07 1.41; Ta 0.33 4.70 5.40; Ta -2.56 3.99 5.40; N 5.30 -2.95 3.97; Rh -4.01 3.72 -4.86; Rh -5.37 1.39 -4.88; Rh -1.33 2.16 -7.06; Rh 1.36 2.16 -7.06; Rh -2.68 -0.18 -7.05; Rh 2.71 -0.18 -7.06; N 3.22 -0.79 6.80; Rh -1.33 -2.50 -7.04; Rh 1.36 -2.50 -7.05; N -2.56 -2.21 6.82; N -0.92 3.52 6.82; Rh 5.38 -3.26 -4.83; N -6.70 2.07 4.00; N 2.41 -3.64 6.83; N -4.63 -0.08 6.79; Rh 6.71 -4.00 -2.65; N -3.79 2.80 6.80; Ta -6.28 0.40 5.40; Ta -5.45 3.27 5.40; Rh -4.02 2.16 -7.06; Rh 4.04 2.15 -7.06; Ta 1.55 -0.28 8.29; Ta -1.33 -1.00 8.33; Rh 4.05 -2.51 -7.06; Ta -0.51 1.86 8.30; Rh 0.01 -4.83 -7.05; N -5.85 4.94 4.01; Rh 5.38 -0.18 -7.06; Ta 0.75 -3.14 8.30; Rh 2.70 -4.83 -7.06; Ta 2.39 2.60 8.28; Ta -3.39 1.12 8.29; Rh -6.70 3.73 -4.87; N 5.29 -2.93 6.83; Rh -1.35 0.57 -9.22; Rh 1.34 0.61 -9.24; Rh 0.02 -1.73 -9.22; Ta 3.63 -2.44 8.32; Ta -4.21 -1.73 8.30; Ta 0.33 4.74 8.32; Ta -2.56 4.01 8.32; N 1.17 1.43 9.42; N 0.36 -1.45 9.52; Rh -0.01 2.91 -9.25; N -1.78 0.68 9.52; Rh -2.66 -1.76 -9.22; N -6.70 2.08 6.79; Rh 2.71 -1.73 -9.24; N 3.19 -0.72 9.42; Rh -2.70 2.89 -9.24; Rh 6.72 -2.51 -7.05; Rh 2.70 2.92 -9.27; Rh -4.04 0.55 -9.23; N -2.56 -2.24 9.52; Rh 5.38 -4.83 -7.06; Rh 4.03 0.57 -9.27; Rh -1.29 -4.08 -9.24; N -0.90 3.51 9.52; Rh 1.38 -4.06 -9.25; N -5.85 4.95 6.80; Ta -6.30 0.42 8.28; Ta -5.44 3.29 8.28; N -4.68 -0.06 9.42; N -3.82 2.77 9.42; Rh 5.39 -1.78 -9.25; Rh 4.05 -4.08 -9.23; Rh -5.35 2.90 -9.26; N 5.31 -2.89 9.52; Rh 0.08 -0.34 11.30; Rh -1.29 2.10 11.18; N -3.01 5.69 9.52; Rh 1.35 -2.59 11.18; Rh 1.37 1.99 11.31; Rh -2.60 -0.12 11.30; Rh 2.79 -0.28 11.31; Rh -1.45 -2.55 11.30; N -6.70 2.10 9.39; Rh 8.07 -4.83 -7.06; N -8.77 4.24 6.80; Rh -0.02 4.37 11.26; N -5.84 4.93 9.42; Rh 6.75 -4.09 -9.24; Rh -4.03 -2.53 11.18; Rh -4.01 2.20 11.31; Rh 4.12 -2.56 11.26; Rh -2.70 4.50 11.26; Ta -7.51 5.46 8.29; Rh -5.27 -0.16 11.31; Rh -5.45 4.47 11.31; Rh -6.70 2.10 11.35; N -8.71 4.26 9.42; Rh -8.14 4.38 11.31"}, "run_times": ["relaxations with the learned potential PET-MAD, which propose the guest's sites, 3 runs (108 to 187 atoms): 91 to 355 s each on 16 vCPUs (AMD EPYC).", "r²SCAN relaxation, 4 runs (108 to 109 atoms): 135 to 463 s each on 8 vCPUs (AMD EPYC, Intel Xeon).", "r²SCAN single point, with a search for lower electronic states, in the DFT code, 3 runs (108 to 187 atoms): 35 to 323 s each on one H200.", "r²SCAN single point, with a search for lower electronic states, in the DFT code, 7 runs (108 to 187 atoms): 442 to 7,634 s each on 16 vCPUs (AMD EPYC, Intel Xeon).", "PBEsol stresses of the perfect crystal, for its lattice, in the DFT code (1 atoms): 6 s on 16 vCPUs (AMD EPYC).", "PBEsol single point, with a search for lower electronic states, in the DFT code, 2 runs (108 to 187 atoms): 244 to 845 s each on 16 vCPUs (AMD EPYC, Intel Xeon).", "PBEsol single point, with a search for lower electronic states, in the DFT code, 4 runs (108 to 188 atoms): 25 to 70 s each on one H100.", "RPBE stresses of the perfect crystal, for its lattice, in the DFT code (1 atoms): 5 s on 16 vCPUs (AMD EPYC).", "RPBE single point, with a search for lower electronic states, in the DFT code, 2 runs (108 to 187 atoms): 301 to 1,559 s each on 16 vCPUs (AMD EPYC, Intel Xeon).", "RPBE single point, with a search for lower electronic states, in the DFT code, 3 runs (108 to 187 atoms): 24 to 98 s each on one H200.", "r²SCAN relaxation, 9 runs (187 atoms): 321 to 1,551 s each on 16 vCPUs (AMD EPYC, AMD EPYC 9755, Intel Xeon).", "r²SCAN single point, with a search for lower electronic states, in the DFT code, in which at least one calculation stopped for want of memory, 2 runs (187 atoms): 298 to 3,490 s each on 16 vCPUs (AMD EPYC, Intel Xeon).", "r²SCAN single point, with a search for lower electronic states, in the DFT code (187 atoms): 3,504 s on 32 vCPUs (Intel Xeon).", "PBEsol single point, with a search for lower electronic states, in the DFT code, 2 runs (187 atoms): 56 to 89 s each on one H200.", "r²SCAN relaxation (187 atoms): 23 s on one H200.", "r²SCAN relaxation, 5 runs (187 to 188 atoms): 21 to 46 s each on one H100.", "r²SCAN single point, with a search for lower electronic states, in the DFT code, 3 runs (187 to 188 atoms): 306 to 393 s each on one H100.", "RPBE single point, with a search for lower electronic states, in the DFT code, 3 runs (187 to 188 atoms): 72 to 84 s each on one H100."]}